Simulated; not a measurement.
{"formula": "Ta5Ge3", "space_group": "I4/mcm", "property": "optical response and colour of a metal", "method": {"name": "r²SCAN", "program": "dft", "known_error": "In our tests on 21 metals, its reflectance near 633 nm missed the measured one by 4 percentage points in the median, but by 19 to 28 in copper, TiN and AuAl₂, and in an earlier test by 38 in VN."}, "notes": ["The spectrum is that of independent particles, without local fields or spin–orbit coupling. The free electrons' damping isn't calculated, but taken as 0.1 eV. The transitions between bands are smeared by 0.1 eV, and their lifetimes, which would smooth peaks and dips, are left out.", "A reflectance is a flat surface's at normal incidence, and the colour is that of its mirror reflection in daylight. They and ε are means over polarisations. The film is free-standing and has that mean ε, and the sunlight is AM1.5G. The sphere is far smaller than the wavelength, and a value for a range is a mean over photon energy.", "The lowest plasmon is taken as the first energy at which ε₁ rises through zero with an ε₂ under 2, or under 5 if that zero is sharp. The strongest peak of energy loss can lie far higher. Over 8 eV ε₁ often grazes zero, so the plasmon can be many eV wide, and another zero could have counted. Its energy hasn't been tested against measurement."], "values": {"unscreened_plasma_energy_of_free_electrons_eV": 2.55, "least_unscreened_plasma_energy_over_polarisations_eV": 2.32, "polarisation_of_plasmon_and_onset": "along c", "lowest_plasmon_eV": 21.66, "interband_onset_eV": null, "reflectance_percent": {"450 nm": 50, "550 nm": 52, "633 nm": 55, "650 nm": 55}, "permittivity_at_633_nm": {"ε1": 5.8, "ε2": 26}, "interband_ε2": {"0.5 eV": 71, "0.75 eV": 44, "1 eV": 37, "1.25 eV": 29, "1.5 eV": 24, "2 eV": 25, "3 eV": 17, "5 eV": 12}, "colour_CIELAB": {"L*": 78, "a*": 1, "b*": 3, "C*": 3}, "sunlight_absorbed_by_an_opaque_piece_percent": 45, "daylight_through_a_10_nm_film_percent": 20, "width_of_hyperbolic_range_eV": 0.0, "absorption_of_a_small_sphere_in_water_um2_per_um3": {"400 to 700 nm": 11, "700 to 1350 nm": 4.5}, "mean_interband_ε2_from_800_to_2500_nm": 38}, "structure": {"cell": {"a": 10.106, "c": 5.16}, "sites": [["Ta", "4b", 0, 0.5, 0.25], ["Ta", "16k", 0.0745, 0.2231, 0], ["Ge", "4a", 0, 0, 0.25], ["Ge", "8h", 0.1667, 0.6667, 0]], "relaxed_in": "r²SCAN", "starting_structure": "a calculated one from the Materials Project"}, "ground_state": {"method": "r²SCAN", "program": "dft", "energy_above_hull_meV_per_atom": 21, "magnetic_order": "none"}, "notes_on_the_results": {"notes": ["The free electrons' plasma energy is 2.55 eV (2.3 across c and 3.0 along c). The plasmon is given for light polarised along c, where the crystal conducts best. That polarisation's ε₁ first rises through zero at 0.94 eV, but with an ε₂ of 38 that is too damped to count as a plasmon. The lowest zero that is sharp, or has little loss, is the plasmon at 21.66 eV.", "For light polarised along c, the ε₂ of the transitions between bands is already over 1 at 0.3 eV, the lowest energy that is looked at, so no onset is given. A clear window, in which it stays under 1 just above the plasmon, is looked for only where the plasmon lies under 5 eV.", "At 633 nm, depending on the polarisation, it reflects 54% across c and 57% along c, a contrast of 2 points by the unrounded values.", "The absorption of a small sphere of it in water has no strong, clear peak between 0.5 and 5 eV, but rises to 38 μm² per μm³ by 5 eV. The sphere's plasmon needs ε₁ near −3.5 and a small ε₂.", "From 3.99 eV to 4.89 eV, ε₁ is negative for one polarisation and positive for another, and that is the widest of several such stretches. But to count as hyperbolic it has to be larger in size than ε₂ in both, and no such range is 0.05 eV wide. Within that stretch it comes nearest at 4.54 eV, where ε is 2.6 + 14i across c and −2.7 + 14i along c.", "The remaining notes are on the crystal's structure and ground state.", "The crystal lies 21 meV per atom above another structure of this formula, one from our own calculations in space group I4/mcm too but with its atoms arranged differently.", "Spin–orbit coupling takes the ground state's density of states at the Fermi level from 0.41 to 0.32 per eV per atom."]}, "run_times": {"this_property": ["r²SCAN single point with independent-particle optics (16 atoms, 320 k-points, 129 empty bands): 40 min on 16 vCPUs (AMD EPYC)."]}}